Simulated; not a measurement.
{"formula": "YScGa3", "space_group": "Cmcm", "property": "orbital make-up of the electronic states", "method": {"name": "r²SCAN, with Löwdin's projections of the states", "program": "our DFT code", "known_error": "In our tests on 61 crystals, our DFT code and VASP agreed within 0.05 eV on a centre and 1 point on a share nine times in ten, but another choice of orbitals often changes a share by 10 to 60% of itself, and typically moves a centre by 0.1 eV, or by 0.3 for an early metal's d and 0.7 for a metal's p."}, "notes": ["Our DFT code projects the states on free atoms' orbitals, made orthogonal by Löwdin's method, and our own script averages over energy, so counts and shares are approximate.", "A shell's centre is the mean energy of the middle 80% of its filled states, over all its element's atoms, and its marks are the means around their 10% and 90% points. Its count includes its share of the bonds, so a formally empty shell has one too.", "Energies are from the Fermi level, and states are counted down to −17 eV. A shell may have gaps between its marks, so its centre is a mean and needn't be a level. Weight in a distant band can pull a mark far out, and the centre too.", "Densities of states are of both spins, and are converged to about 5%, except beside narrow peaks and in dips. Those at the Fermi level are averaged over about 0.1 eV, so beside a steep edge they take in its tail.", "The rest of the states lies in shells that aren't named, such as most elements' outer s, or in no orbital, as between the atoms. Most metals' empty p shells aren't projected on, so their neighbours' counts and shares take in part of that weight.", "The d shells of Y and Sc are wide enough to take in part of the neighbours' states, so their weight in the filled states and at the Fermi level can be too high."], "values": {"filled_shells": {"Y 4d": {"electrons_per_atom": 2.0, "centre_eV": -2.03, "lower_mark_eV": -7.0, "upper_mark_eV": -0.3}, "Sc 3d": {"electrons_per_atom": 1.7, "centre_eV": -1.42, "lower_mark_eV": -5.0, "upper_mark_eV": -0.2}, "Ga 4s": {"electrons_per_atom": 1.0, "centre_eV": -6.91, "lower_mark_eV": -9.3, "upper_mark_eV": -3.1}, "Ga 4p": {"electrons_per_atom": 2.5, "centre_eV": -2.6, "lower_mark_eV": -7.0, "upper_mark_eV": -0.7}}, "states_at_the_fermi_level_per_eV_per_atom": 0.44, "mean_states_per_eV_per_atom_in_ranges_from_the_fermi_level": {"−1.5 to 0 eV": 0.65, "−0.3 to 0 eV": 0.43, "0 to 0.3 eV": 0.5, "0 to 1.5 eV": 0.42}, "shares_at_the_fermi_level_percent": {"Sc 3d": 47, "Y 4d": 26, "Ga 4p": 21, "Ga 4s": 2, "the rest": 4}, "states_at_the_fermi_level_per_eV_per_atom_of_its_element": {"Y 4d": 0.58, "Sc 3d": 1.05, "Ga 4s": 0.014, "Ga 4p": 0.16}}, "structure": {"cell": {"a": 4.095, "b": 24.721, "c": 4.06}, "sites": [["Y", "4c", 0, 0.0753, 0.25], ["Sc", "4c", 0, 0.7958, 0.25], ["Ga", "4c", 0, 0.3767, 0.25], ["Ga", "4c", 0, 0.4749, 0.25], ["Ga", "4c", 0, 0.6814, 0.25]], "relaxed_in": "r²SCAN", "starting_structure": "a calculated one from the Alexandria database"}, "ground_state": {"method": "r²SCAN", "program": "our DFT code", "energy_above_hull_meV_per_atom": 9, "magnetic_order": "none"}, "notes_on_the_results": {"notes": ["Within 1.5 eV of the Fermi level the density of states, per eV and atom and averaged over about 0.1 eV, is highest (0.81) at −0.75 eV. It stays above half of that from −2.33 to −0.12 eV, which reaches beyond those 1.5 eV. Within 1.5 eV of the Fermi level it is lowest (0.24) at +1.35 eV."]}, "run_times": {"this_property": ["Our DFT code, r²SCAN single point with density of states (10 atoms, 9×9×9 k-mesh, 16×16×16 k-mesh for the density of states): 51 s on 16 vCPUs (AMD EPYC)."]}}